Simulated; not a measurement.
{"formula": "Mg2ScSbO6", "space_group": "R3", "property": "piezoelectric response", "method": {"name": "r²SCAN, from the Berry phases and stresses of strained cells, the Born charges and the vibrations at Γ, at 0 K", "program": "dft", "known_error": "In our tests of r²SCAN on three crystals like wurtzite, d₃₃ was 2 to 20% from the measured one, and a soft crystal's coefficients, or those whose electrons' and atoms' parts largely cancel, can be much further off."}, "notes": ["The coefficients are the independent ones of one domain, in Voigt's notation, with x along a and y in the plane of a and b. e is for a held strain, and d for a free crystal. Both change sign in the inverted crystal.", "The values leave out spin–orbit coupling.", "The remaining notes are on the crystal's structure and ground state.", "The gap in r²SCAN is typically 20 to 30% too narrow, by our tests."], "caution": "Some of these results are doubtful; see the notes after them.", "structure": {"cell": {"a": 5.205, "c": 14.033}, "sites": [["Mg", "3a", 0, 0, 0], ["Mg", "3a", 0, 0, 0.4952], ["Sc", "3a", 0, 0, 0.2098], ["Sb", "3a", 0, 0, 0.7025], ["O", "9b", 0.0339, 0.3464, 0.7706], ["O", "9b", 0.041, 0.6709, 0.275]], "relaxed_in": "r²SCAN", "starting_structure": "a calculated one from the Alexandria database"}, "values": {"largest_longitudinal_e_C_per_m2": 0.19, "largest_longitudinal_d_pC_per_N": 1.1, "largest_shear_d_pC_per_N": 2.7, "size_of_hydrostatic_d_pC_per_N": 1.3, "largest_longitudinal_g_mV_m_per_N": 10.9, "largest_thickness_coupling_k2_percent": 0.1, "largest_shear_thickness_coupling_k2_percent": 0.6, "largest_clamped_film_e31f_C_per_m2": 0.39, "largest_harvesting_figure_GPa": 1.4, "e_C_per_m2": {"e11": -0.08, "e14": 0.03, "e15": 0.19, "e22": 0.17, "e31": -0.33, "e33": -0.03}, "d_pC_per_N": {"d11": -0.4, "d14": 0.4, "d15": 1.9, "d22": 0.9, "d31": -0.9, "d33": 0.5}, "elastic_constants_GPa": {"C11": 310, "C12": 119, "C13": 103, "C33": 285, "C44": 103, "C14": 3.2, "C15": -6.2}}, "ground_state": {"method": "r²SCAN", "program": "dft", "energy_above_hull_meV_per_atom": 0, "magnetic_order": "none"}, "notes_on_the_results": {"notes": ["The longitudinal e is largest in size along (x, y, z) = (0.15, 0.99, 0.08), at +0.19 C/m². Of that, −0.09 comes from the electrons with the atoms held, and +0.28 from the atoms' shifts, to which the vibration at 263 cm⁻¹ (38% Sc, 24% Mg, 21% Sb and 17% O, by kinetic energy) gives +0.17.", "A plate's most nearly longitudinal thickness vibration has a coupling k² of up to 0.1%, with the plate's normal along (x, y, z) = (0.15, 0.99, 0.08). Along it, the static permittivity with the cell held is 11.5, and the stiffness against stretching is 310 GPa. A shear thickness vibration's k² is up to 0.6%, with the normal along (x, y, z) = (0.75, 0.62, 0.22). Its motion is along (x, y, z) = (−0.43, 0.17, 0.89), with an e of 0.25 C/m² in size and a stiffness at zero field of 101 GPa. The static permittivity along that normal is 11.6.", "In a film that its substrate holds in the plane, the transverse coefficient e₃₁,f, which is the charge on its faces for a stretch in the plane, is up to 0.39 C/m² in size, with the film's normal along (x, y, z) = (0.06, 0.68, 0.73). With that normal, e₃₁,f is −0.39 C/m² for a stretch along (x, y, z) = (0.97, −0.21, 0.11), against −0.22 for one across that. Of the −0.39, −0.04 comes from the electrons with the atoms held, and −0.35 from the atoms' shifts, to which the vibration at 298 cm⁻¹ (76% Mg and 20% O, by kinetic energy) gives −0.28. The harvesting figure e₃₁,f²/ε is up to 1.4 GPa, with the normal along (x, y, z) = (0.07, 0.74, 0.66), where the film's relative permittivity is 12.4.", "In size, the largest longitudinal d is 1.1 pC/N, along (x, y, z) = (0.12, 0.95, 0.30). The largest voltage coefficient g of a plate with electrodes on its faces, which is d over the free crystal's permittivity, both along its normal, is 10.9 mV m/N, along (x, y, z) = (0.12, 0.96, 0.26). The largest shear coefficient of any cut is 2.7 pC/N in size, with the field along (x, y, z) = (0.62, 0.78, 0.08), and the shear in a plane that contains the field. The hydrostatic coefficient, which is the polarisation that an equal pressure on all sides gives, is 1.3 pC/N in size. For a field along the polar axis, in whichever sense gives the larger result, the least of the three principal strain coefficients is −0.5 pC/N. That is no further from zero than its error of 0.8 pC/N, so its sign isn't settled."]}, "run_times": {"this_property": ["r²SCAN DFPT Γ-point phonons, permittivity and Born charges with their ground state (10 atoms, 98 k-points, further k-points of its own for the field's response): 5 s on one H100 GPU.", "r²SCAN single point with Berry-phase polarisation, 5 runs (10 atoms, 5×5×5 k-mesh): 16 to 26 s each on 4 vCPUs, summing to 1.8 min.", "Together these used 7.3 vCPU-minutes and 5 s of an H100."]}}